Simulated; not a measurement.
{"formula": "ZnWO4", "space_group": "C2/c", "property": "lattice thermal conductivity", "of": {"temperature_K": 600}, "method": {"name": "the phonons' Boltzmann equation with three-phonon, four-phonon and isotope scattering, and wave-like tunnelling between branches, on forces from r²SCAN+rVV10", "program": "The DFT code, phono3py 4.13 and FourPhonon 1.3, with our own scripts for the force constants", "known_error": "In our test of r²SCAN+rVV10 near 300 K on 14 crystals of layers or chains, and none of molecules, it was typically a factor of 1.4 from the measured value, and mostly too high."}, "notes": ["The crystal is taken as perfectly ordered, and any mixing of its elements on one kind of site, as in a solid solution, would usually lower the conductivity, and greatly if their masses differ widely.", "The conductivity is a mean over directions, for the perfect lattice as it is at 0 K, whether or not that survives to this temperature.", "The force constants were fitted to the forces in 118 randomly displaced supercells, with Born charges found by perturbation theory with r²SCAN.", "The strongest bonds set the cubic forces' share, which says little of a loosely held atom.", "The carriers' medians are weighted by the heat that each mode carries, and that of the free path needn't be the product of the other two. These medians follow whichever modes still carry the heat, so more scattering can raise them.", "Branches are counted from the lowest at each wavevector.", "The phonons' mesh has 770 wavevectors, and a listed mode's share of the heat is that of all its equivalent wavevectors together. The modes nearest Γ also stand for the longer waves that the mesh misses, so their shares, and those of the lowest frequencies, depend on the mesh. The four-phonon rates are sampled at random, so the lifetime and share of a mode that is scattered mostly that way can be far off.", "Tunnelling between branches is in the conductivity, and is left out of the shares of the heat and of the medians.", "The grains' walls are taken to scatter every phonon.", "An element's sites are numbered in the order in which the structure lists them.", "Wavevectors q are in the reciprocal axes of the conventional cell. After ≡ comes the shortest equivalent one.", "The values leave out spin–orbit coupling.", "The remaining notes are on the crystal's structure and ground state.", "In a wide-gap oxide of Ti, V, Nb, Ta, Mo or W, the gap in r²SCAN+rVV10 is typically 0 to 15% below the measured edge of absorption, by our tests."], "caution": "Some of these results are doubtful; see the notes after them.", "values": {"conductivity_W_per_m_K": 3.0, "conductivity_by_axis_W_per_m_K": {"a": null, "b": null, "c": null}, "principal_conductivities_W_per_m_K": [null, null, 4.9], "isotopically_pure_conductivity_W_per_m_K": 3.0, "conductivity_in_100_nm_grains_W_per_m_K": 2.5, "frequency_below_which_heat_is_carried_in_100_nm_grains_cm-1": {"50%": 65, "90%": 352}, "percent_of_heat_by_the_lowest_three_branches_in_100_nm_grains": 63, "lattice_thermal_diffusivity_mm2_per_s": 0.94, "isochoric_heat_capacity_MJ_per_m3_K": 3.2, "heat_carriers": {"median_free_path_nm": 11, "median_speed_km_per_s": 2.4, "median_lifetime_ps": 4.7, "percent_of_heat_capacity_that_carries_half_the_heat": 1.3}, "frequency_below_which_heat_is_carried_cm-1": {"50%": 55, "90%": 299}, "percent_of_heat_by_frequency_cm-1": {"0 to 100": 76, "100 to 200": 10, "200 to 300": 4, "300 to 400": 3, "400 to 500": 1, "500 to 600": 0, "600 to 700": 2, "over 700": 3}, "percent_of_heat_by_branch": {"1": 16, "2": 25, "3": 28, "4": 7, "5": 2, "6": 2, "7 to 36": 19}, "modes_that_carry_the_most_heat": [{"branch": 3, "at": "q = (1/7, 1/5, −1/11)", "equivalent_wavevectors": 4, "frequency_cm-1": 47, "speed_km_per_s": 5.4, "lifetime_ps": 10, "percent_of_heat": 2.8}, {"branch": 2, "at": "q = (1/7, 0, −1/11)", "equivalent_wavevectors": 2, "frequency_cm-1": 23, "speed_km_per_s": 2.9, "lifetime_ps": 46, "percent_of_heat": 2.3}, {"branch": 3, "at": "q = (1/7, 1/5, 0)", "equivalent_wavevectors": 4, "frequency_cm-1": 54, "speed_km_per_s": 5.0, "lifetime_ps": 8.9, "percent_of_heat": 2.2}, {"branch": 3, "at": "q = (1/7, 0, −1/11)", "equivalent_wavevectors": 2, "frequency_cm-1": 46, "speed_km_per_s": 5.7, "lifetime_ps": 11, "percent_of_heat": 2.1}, {"branch": 2, "at": "q = (0, 0, 1/11)", "equivalent_wavevectors": 2, "frequency_cm-1": 25, "speed_km_per_s": 2.9, "lifetime_ps": 38, "percent_of_heat": 2.0}, {"branch": 3, "at": "q = (0, 0, 1/11)", "equivalent_wavevectors": 2, "frequency_cm-1": 39, "speed_km_per_s": 4.3, "lifetime_ps": 16, "percent_of_heat": 2.0}, {"branch": 3, "at": "q = (0, 1/5, 1/11)", "equivalent_wavevectors": 4, "frequency_cm-1": 41, "speed_km_per_s": 4.0, "lifetime_ps": 11, "percent_of_heat": 1.9}, {"branch": 2, "at": "q = (1/7, 1/5, −1/11)", "equivalent_wavevectors": 4, "frequency_cm-1": 25, "speed_km_per_s": 2.8, "lifetime_ps": 26, "percent_of_heat": 1.9}], "heat_capacity_weighted_anharmonic_linewidth_percent_of_frequency": 5.6, "cubic_forces_at_classical_thermal_displacements_percent_of_harmonic": 20, "four_phonon_percent_of_heat_carrying_phonons_scattering": 17, "tunnelling_percent_of_conductivity": 15}, "structure": {"cell": {"a": 6.424, "b": 12.383, "c": 4.757, "beta": 131.7}, "sites": [["Zn", "4e", 0, 0.119, 0.25], ["W", "4e", 0, 0.5914, 0.25], ["O", "8f", 0.2251, 0.4551, 0.2557], ["O", "8f", 0.2282, 0.3222, 0.7672]], "relaxed_in": "r²SCAN+rVV10", "starting_structure": "a calculated one from the Alexandria database"}, "ground_state": {"method": "r²SCAN+rVV10", "program": "dft", "energy_above_hull_meV_per_atom": 67, "magnetic_order": "none"}, "notes_on_the_results": {"notes": ["The direction of the lowest principal value lies along b.", "The lowest value by direction isn't settled, since much of it is tunnelling between modes, which this method overestimates across weakly bound layers or chains. So only the highest counts as a value.", "The conductivity would be 19% higher without four-phonon scattering, and 1% lower in the relaxation-time approximation.", "Our own correction for the longest sound waves, which phono3py's mesh samples poorly, gives 10% of the conductivity.", "Tunnelling isn't calculated again for the mean values without four-phonon scattering, with one isotope of each element and in grains, but is held at 0.45 W/(m K).", "By the fitted force constants, the lowest optical mode at Γ is 71 cm⁻¹, moving the atoms mostly along a, with 67% of its kinetic energy on W, 22% on Zn and 11% on O; and the lowest mode of the waves that double the cell, at the zone-boundary point q = (1, 0, 0) ≡ (0, 1, 0), is 33 cm⁻¹, moving the atoms mostly along c, with 61% of its kinetic energy on W, 23% on Zn and 16% on O (10% on O1). Under 40 cm⁻¹ the fit can be off by tens of cm⁻¹, and can hide a weak instability.", "At 600 K its phonons are strongly damped. Heat then also shifts their frequencies, which is left out, and can change the value by a third or more.", "A separate calculation of its harmonic spectrum, by frozen waves, found no imaginary mode at its own wavevectors.", "The remaining notes are on the crystal's structure and ground state.", "The crystal lies 67 meV per atom above another structure of this formula, a measured one (COD 1520641) in space group P2/c."]}, "run_times": {"this_property": ["Drawing of randomly displaced supercells: 1 s on 4 vCPUs (Intel Xeon).", "r²SCAN+rVV10 single point, 82 runs: from 6 s (48 atoms, 2×2×2 k-mesh) to 24 s (60 atoms, 12 k-points) on 16 vCPUs (AMD EPYC), summing to 16 min.", "r²SCAN+rVV10 single point, 40 runs: from 13 s (36 atoms, 2×2×2 k-mesh) to 25 s (36 atoms, 12 k-points) on 4 vCPUs (AMD EPYC), summing to 12 min.", "r²SCAN DFPT permittivity and Born charges with their ground state (12 atoms, 75 k-points, further k-points of its own for the field's response): 10 s on 16 vCPUs (AMD EPYC).", "phono3py and FourPhonon, phonon Boltzmann transport with three-phonon scattering and randomly sampled four-phonon processes, after a fit of force constants to given forces (12 atoms, 770 three-phonon q-points): 8.5 min on 16 vCPUs (Intel Xeon).", "Together these used 7.5 vCPU-hours."]}}